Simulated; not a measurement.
{"formula": "ZrGeTe", "space_group": "P4/nmm", "property": "pair of antisites", "of": {"defect": "Ge and Te on each other's sites", "charge": 0}, "method": {"name": "r²SCAN supercell, relaxed in a fixed cell", "program": "dft", "known_error": "It wasn't checked against measurement; in our tests larger cells changed it by up to 0.52 eV, and may change it by more where the two atoms aren't neighbours or leave their sites."}, "notes": ["Two nearby atoms of unlike elements, from among Ge, Te and Zr, were exchanged in a supercell of 48 atoms that repeats every 10.6 Å, and all atoms were relaxed in the fixed cell.", "The values leave out spin–orbit coupling."], "caution": "The crystal's structure or ground state is in some doubt; see the notes after the results.", "values": {"energy_to_exchange_two_nearby_atoms_eV": 2.51}, "structure": {"origin_choice": 2, "cell": {"a": 3.764, "c": 10.11}, "sites": [["Zr", "2c", 0.25, 0.25, 0.2137], ["Ge", "2a", 0.75, 0.25, 0], ["Te", "2c", 0.25, 0.25, 0.6562]], "relaxed_in": "r²SCAN", "starting_structure": "a measured one from the Crystallography Open Database"}, "ground_state": {"method": "r²SCAN", "program": "dft", "energy_above_hull_meV_per_atom": 0, "magnetic_order": "none"}, "notes_on_the_results": {"notes": ["The cheapest pair that stays exchanged is Ge–Te (3.95 Å), whose exchange takes 2.51 eV.", "The mean distance to the atoms that were nearest to each site goes from 2.76 to 2.85 Å with Te on Ge's site (4 Zr and 4 Ge) and from 2.97 to 2.74 Å with Ge on Te's site (4 Zr). The distances that shorten by 0.4 Å or more, to under 3.6 Å, are 1 Ge–Te from 3.95 to 3.47 Å and 3 Ge–Ge from 3.95 to 3.50 Å.", "A learned potential (PET-OMat) gave DFT its first guesses, and found no other low minimum by pushing the atoms around this pair, leaving aside any in which it goes back. Also relaxed: Ge–Zr (2.87 Å), 1.07 eV higher; Te–Zr (4.47 Å) from a pushed guess, 5.43 eV higher; Te–Zr (4.47 Å) from its first guess, 5.73 eV higher. Part of that comparison is only on the relaxation's coarser k-points. Te–Zr (2.97 Å) doesn't count, since on relaxing one of the two atoms goes back to its own site.", "The remaining notes are on the crystal's structure and ground state.", "The crystal's relaxation moved far from the starting structure.", "Its volume ends 11% larger and its cell's c ends 18% longer than in the measured structure from which it began, which is beyond the usual error."]}, "run_times": {"this_property": ["The learned potential PET-OMat, relaxations of a supercell with an antisite pair, 2 runs (48 atoms): 30 s (1 defect position) and 42 s (3 defect positions) on 16 vCPUs (AMD EPYC).", "r²SCAN relaxation in a fixed cell, 8 runs (48 atoms, 16 k-points): from 34 s (4 steps) to 1.7 min (spin-polarised, 6 steps) on 16 vCPUs (AMD EPYC), summing to 7.3 min.", "r²SCAN single point, 10 runs (48 atoms): from 53 s (16 k-points, spin-polarised) to 4.9 min (147 k-points, spin-polarised) on 16 vCPUs (AMD EPYC), summing to 16 min.", "r²SCAN single point, 2 runs (6 atoms): 7 s (128 k-points) and 18 s (1,176 k-points) on 4 vCPUs (AMD EPYC).", "Together these used 6.4 vCPU-hours.", "Its runs, timed or not, include those on the perfect crystal."]}}